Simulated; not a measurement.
{"formula": "Ba2YCu4O8", "space_group": "Cmmm", "property": "the elastic constants, and the bulk, shear and Young's moduli", "method": {"name": "small strains, starting from the crystal as relaxed in PBE", "program": "our DFT code", "run_in": "PBE", "as_run": ["Our DFT code strained the relaxed crystal, in PBE."], "by_quantity": ["bulk modulus: PBE, Hill's mean"], "in_general": "The cell is strained slightly along each independent direction, its atoms are relaxed, and the elastic constants are read from the stresses, in the ground state's own method and magnetic order. The moduli are Hill's means for a dense polycrystal at 0 K. They say how a perfect crystal gives at first, and nothing of when it yields or breaks. Our DFT code, VASP or ABINIT gives the forces and stresses, and our own scripts fit the constants to them. Outside our DFT code they also relax the atoms, and they correct VASP's stress for its cutoff."}, "notes": ["Our DFT code strained the relaxed crystal, in PBE."], "caution": "Some of these results are doubtful; see the notes after them.", "values": {"bulk_modulus_in_GPa": 102, "shear_modulus_in_GPa": 38, "Young's_modulus_in_GPa": 102}, "structure": {"cell": {"a": 3.886, "b": 27.509, "c": 3.884}, "sites": [["Ba", "4i", 0, 0.1354, 0], ["Y", "2a", 0, 0, 0], ["Cu", "4j", 0, 0.2873, 0.5], ["Cu", "4j", 0, 0.4388, 0.5], ["O", "4i", 0, 0.4478, 0], ["O", "4j", 0, 0.0518, 0.5], ["O", "4j", 0, 0.2185, 0.5], ["O", "4j", 0, 0.3543, 0.5]], "relaxed_in": "PBE", "starting_structure": "a measured one from the Crystallography Open Database"}, "notes_on_the_results": {"notes": ["Elastic constants in GPa (atoms relaxed under strains of about 2%, x along a and y in the plane of a and b): C₁₁ = 243, C₁₂ = 72.3, C₁₃ = 102, C₂₂ = 125, C₂₃ = 48.2, C₃₃ = 170, C₄₄ = 10.8, C₅₅ = 68.7, C₆₆ = 49.0.", "A polycrystal, by Hill's mean: bulk modulus 102 GPa, shear modulus 38.1 GPa, Young's modulus 102 GPa, Poisson's ratio 0.33. The crystal is so anisotropic that the mean is only a rough guide, since Reuss's and Voigt's bounds put the shear modulus between 29.6 and 46.7 GPa.", "A strain moves atoms by up to 0.13 Å, so a constant may depend on the strain's size."]}, "run_times": {"this_calculation": ["Our DFT code, PBE relaxation in a fixed cell for the elastic constants, 15 runs (15 atoms, 15×15×15 k-mesh): from 3.6 min (6 steps) to 32 min (8 steps) on 16 vCPUs, summing to 2.3 h.", "Our DFT code, PBE single point for the elastic constants (15 atoms, 15×15×15 k-mesh): 44 s on 16 vCPUs (Intel Xeon).", "Together these used 37 vCPU-hours."]}}